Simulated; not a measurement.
{"formula": "CuHfF6", "space_group": "C2/m", "property": "band gap", "method": {"name": "HSE06, without phonons or spin–orbit coupling, but for the values that name the coupling", "program": "dft", "known_error": "In our tests on 44 magnetic insulators of 3d metals, HSE06 missed the measured gap, mostly an edge of absorption, by 0.7 eV on average, and was usually too wide."}, "notes": ["Whether the gap is direct is judged in the zone of the magnetic cell, which is twice as large as the crystal's primitive cell and folds its bands.", "Excitations within a partly filled d shell can absorb light far below this gap.", "That is with the moments along c, and is only an estimate, since a magnet's band edges may be other states in the two methods.", "The remaining notes are on the crystal's structure and ground state.", "r²SCAN can choose the wrong magnetic order, or give one to a crystal that really has none."], "caution": "The crystal's structure or ground state is in some doubt; see the notes after the results.", "structure": {"cell": {"a": 7.728, "b": 7.902, "c": 5.583, "beta": 132.77}, "sites": [["Cu", "2a", 0, 0, 0], ["Hf", "2b", 0, 0.5, 0], ["F", "4g", 0, 0.2459, 0], ["F", "4i", 0.2003, 0, 0.9131], ["F", "4i", 0.3095, 0, 0.5248]], "relaxed_in": "r²SCAN", "starting_structure": "a calculated one, made by putting other elements into a structure from the Materials Project or the Crystallography Open Database and relaxing it with the learned potential PET-OMat"}, "values": {"band_gap_eV": 4.79, "gap_type": "indirect, but nearly direct", "least_direct_gap_eV": 4.81, "band_gap_with_spin_orbit_eV": 4.78, "sizes_of_the_largest_moments_within_atomic_spheres_μB": {"Cu": 0.86}}, "ground_state": {"method": "r²SCAN", "program": "dft", "energy_above_hull_meV_per_atom": 47, "band_gap_eV": 1.21, "band_gap_with_spin_orbit_eV": 1.2, "magnetic_order": "antiferromagnetic"}, "notes_on_the_results": {"notes": ["The gap with spin–orbit coupling is HSE06's, less the 0.01 eV that the coupling takes from the gap in r²SCAN on this structure.", "The remaining notes are on the crystal's structure and ground state.", "Started from a learned potential's guess instead, DFT relaxes the crystal into another form, with space group P-1 and 14.12 Å³ per atom, which is 6 meV per atom lower, and which the energy above the hull doesn't count."]}, "run_times": {"this_property": ["HSE06 single point with band energies (16 atoms, 32 k-points, bands at 5 k-points, spin-polarised): 75 s on 16 vCPUs (AMD EPYC)."]}}